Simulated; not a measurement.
{"formula": "Mn4AuS8", "space_group": "F-43m", "property": "magnetic moments under pressure", "method": {"name": "r²SCAN, from cells of slightly less and more volume with the shape and atoms relaxed, at 0 K", "program": "dft", "known_error": "In our tests of r²SCAN on three strongly magnetic metals, the net moment's fall with pressure was within 12% of the measured one in two of them, but three times too small in YFe₂, and in 29 crystals whose d ln m/d ln V was 1 or more, another meta-GGA found no magnetic order in half, and typically differed by a factor of two in the rest."}, "notes": ["The values leave out spin–orbit coupling.", "The remaining notes are on the crystal's structure and ground state.", "Without a U, r²SCAN can turn an insulating sulfide or selenide with moments into a metal, as r²SCAN did GaV₄S₈ in our tests, though most such metals had no gap in HSE06 either.", "r²SCAN can give a metal moments that are too large, or that the real one lacks, and can choose the wrong order."], "values": {"log_moment_slope_with_log_volume": 0.77, "hydrostatic_bulk_modulus_GPa": 65.8}, "structure": {"cell": {"a": 9.948}, "sites": [["Au", "4a", 0, 0, 0], ["Mn", "16e", 0.3794, 0.3794, 0.3794], ["S", "16e", 0.1387, 0.1387, 0.1387], ["S", "16e", 0.6169, 0.6169, 0.6169]], "relaxed_in": "r²SCAN", "starting_structure": "a guess, made by putting other elements into a known structure and scaling its cell"}, "ground_state": {"method": "r²SCAN", "program": "dft", "energy_above_hull_meV_per_atom": 43, "magnetic_order": "ferromagnetic"}, "notes_on_the_results": {"notes": ["With 2% less and more volume (steps of 0.02 in ln V), and the shape and atoms relaxed, in the same magnetic order, the pressure changes by +1.37 and −1.26 GPa, which is a bulk modulus of 65.8 GPa.", "The integral of the spin density's size, which is 1.22 μB per atom, changes by −1.54% when squeezed and by +1.55% when stretched, so d ln m/d ln V is 0.77. The net moment changes by −0.007 and 0.000 μB per formula unit."]}, "run_times": {"this_property": ["r²SCAN relaxation in a fixed cell, 3 runs (13 atoms, 7×7×7 k-mesh, spin-polarised): from 23 s (2 steps) to 51 s (4 steps) on 16 vCPUs (Intel Xeon), summing to 1.8 min."]}}